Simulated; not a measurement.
{"formula": "GaBO3", "space_group": "R-3c", "property": "Seebeck coefficient against doping and temperature", "of": {"carriers": "electrons"}, "method": {"name": "Boltzmann equation at a constant relaxation time, on r²SCAN's bands with spin–orbit coupling", "program": "The DFT code and BoltzTraP2 26.3.1"}, "notes": ["BoltzTraP2 interpolated the bands from 256 k-points that symmetry leaves distinct, and misses further points near the edges by about 1 meV.", "Each mass is that of one parabolic band with as many electrons and the same conductivity or Seebeck coefficient.", "The values without an axis are for grains of all orientations side by side.", "While one sign of carrier conducts, the coefficient depends on how the relaxation time changes with energy, and not on its length. The second set of values has scattering in proportion to the density of states, which in doped crystals missed measurements by more, nearly always falling short, and sometimes had the wrong sign.", "The highest power factor is sought among the dopings of 10¹⁷ to 10²¹ per cm³ that give the coefficient the carriers' own sign, and leave the Fermi level within 0.5 eV of the gap.", "Doping only moves the Fermi level in the static crystal's bands, which is crude at 10²¹ per cm³. Phonon drag and polarons are left out, and whether the crystal can be so doped or so heated isn't calculated.", "The remaining notes are on the crystal's structure and ground state.", "The gap in r²SCAN is typically 20 to 30% too narrow, by our tests."], "caution": "Some of these results are doubtful; see the notes after them.", "values": {"net_doping_per_cm3": [1e+18, 1e+19, 1e+20, 1e+21], "seebeck_coefficient_microvolt_per_K": {"300 K": [-440, -246, -88, -21], "600 K": [-531, -334, -153, -42], "900 K": [-585, -387, -199, -62]}, "seebeck_coefficient_with_scattering_by_density_of_states_microvolt_per_K": {"300 K": [-389, -200, -59, -11], "600 K": [-481, -286, -113, -23], "900 K": [-534, -337, -154, -35]}, "seebeck_coefficient_by_axis_microvolt_per_K": {"a": {"300 K": [-440, -247, -88, -21], "600 K": [-531, -334, -153, -41], "900 K": [-584, -387, -198, -60]}, "c": {"300 K": [-438, -245, -88, -25], "600 K": [-531, -335, -155, -49], "900 K": [-588, -391, -203, -72]}}, "conductivity_over_relaxation_time_1e18_per_ohm_m_s": {"300 K": [0.048, 0.48, 4.6, 40], "600 K": [0.046, 0.46, 4.5, 39], "900 K": [0.045, 0.45, 4.4, 39]}, "conductivity_over_relaxation_time_by_axis_1e18_per_ohm_m_s": {"a": {"300 K": [0.062, 0.62, 6.0, 51], "600 K": [0.06, 0.6, 5.9, 50], "900 K": [0.059, 0.58, 5.7, 50]}, "c": {"300 K": [0.019, 0.19, 1.8, 17], "600 K": [0.018, 0.18, 1.8, 17], "900 K": [0.018, 0.18, 1.8, 17]}}, "fermi_level_above_the_conduction_band_bottom_eV": {"300 K": [-0.07, 0.0, 0.11, 0.5], "600 K": [-0.19, -0.07, 0.09, 0.49], "900 K": [-0.33, -0.15, 0.06, 0.48]}, "conductivity_mass_in_electron_masses": {"300 K": [0.59, 0.59, 0.61, 0.71], "600 K": [0.61, 0.61, 0.62, 0.72], "900 K": [0.63, 0.63, 0.64, 0.72]}, "seebeck_mass_in_electron_masses": {"300 K": [0.66, 0.66, 0.67, 0.7], "600 K": [0.67, 0.67, 0.68, 0.71], "900 K": [0.68, 0.68, 0.68, 0.7]}, "highest_power_factor_over_relaxation_time_1e10_W_per_m_K2_s": {"300 K": 3.8, "600 K": 11, "900 K": 19}, "doping_at_that_power_factor_per_cm3": {"300 K": 5e+19, "600 K": 1e+20, "900 K": 2e+20}, "seebeck_coefficient_at_that_power_factor_microvolt_per_K": {"300 K": -130, "600 K": -133, "900 K": -136}, "gap_of_these_bands_eV": 5.03}, "structure": {"cell": {"a": 4.572, "c": 14.198}, "sites": [["Ga", "6b", 0, 0, 0], ["B", "6a", 0, 0, 0.25], ["O", "18e", 0.301, 0, 0.25]], "relaxed_in": "r²SCAN", "starting_structure": "a measured one from the Crystallography Open Database"}, "ground_state": {"method": "r²SCAN", "program": "dft", "energy_above_hull_meV_per_atom": 0, "magnetic_order": "none"}, "notes_on_the_results": {"notes": ["The bands have a gap of 5.03 eV, against a gap of 5.03 eV without spin–orbit coupling.", "Within 0.3 eV of their bottom, the conduction bands have minima at Γ (one valley)."], "on_the_method": {"known_error": "In our only tests with gaps over 1 eV in r²SCAN, on three oxides and TiCoSb, whose gaps reach 2.2 eV, it fell short of all 14 measured coefficients, typically by a third."}}, "run_times": {"this_property": ["r²SCAN+SOC single point with band energies, 3 runs (10 atoms, 100 k-points): from 6 s (bands at 28 k-points) to 18 s (bands at 201 k-points) on 16 vCPUs (AMD EPYC), summing to 34 s.", "BoltzTraP2, band interpolation and Boltzmann transport (10 atoms, 7 bands, 256 irreducible k-points): 10 s on 4 vCPUs (AMD EPYC).", "BoltzTraP2, band interpolation and search for valleys (10 atoms, 7 bands, 256 irreducible k-points): 4 s on 4 vCPUs (AMD EPYC).", "Together these used 10 vCPU-minutes."]}}